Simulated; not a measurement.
{"formula": "ScRhBi2", "space_group": "P4/nmm", "property": "magnetic ground state among collinear orders", "method": {"name": "r²SCAN", "program": "dft", "known_error": "On metals with no moment on V to Ni or in an f shell in our tests, it told rightly whether a magnet has a net moment or is an antiferromagnet in 4 of 7, gave moments to 7 of 18 that have no magnetic order, and made weak magnets' moments several times too large. Its competing phases and elements may have used any of our builds. Put on one zero, their energies agreed within 0.13 meV per atom in nine of ten, but about one magnetic run in fifty ended in another state."}, "notes": ["The moments are spins alone, and a site's is that within a sphere whose radius is about 0.4 of its atom's shortest bond.", "The values leave out spin–orbit coupling."], "caution": "Some of these results are doubtful; see the notes after them.", "structure": {"origin_choice": 2, "cell": {"a": 4.492, "c": 9.144}, "sites": [["Sc", "2c", 0.25, 0.25, 0.2098], ["Rh", "2a", 0.75, 0.25, 0], ["Bi", "2b", 0.75, 0.25, 0.5], ["Bi", "2c", 0.25, 0.25, 0.823]], "relaxed_in": "r²SCAN", "starting_structure": "a calculated one from the Alexandria database"}, "values": {"magnetic_order": "antiferromagnetic", "kind_of_order_is_decided_in_this_method": false, "net_moment_μB_per_formula_unit": 0.0, "site_moments_μB": {"Rh": [0.14, -0.14]}, "list_of_orders": [{"order": "the ground state's order (spins opposed in half of the Rh–Rh pairs at 3.18 Å and all at 9.09 Å)", "energy_meV_per_magnetic_atom": -2.6}, {"order": "no moments", "energy_meV_per_magnetic_atom": -1.9}, {"order": "spins opposed in half of the Rh–Rh pairs at 3.18 Å and half at 9.09 Å", "energy_meV_per_magnetic_atom": -1.2}, {"order": "spins opposed in none of the Rh–Rh pairs at 3.18 Å and all at 9.09 Å (0.3 μB on Rh)", "energy_meV_per_magnetic_atom": 0.0}, {"order": "parallel spins", "energy_meV_per_magnetic_atom": 0}]}, "ground_state": {"method": "r²SCAN", "program": "dft", "energy_above_hull_meV_per_atom": 136}, "notes_on_the_results": {"notes": ["By their coarse meshes of k-points, the list's energies can be several meV off.", "The magnetic order is undecided, since the lowest states are too close to rank with confidence. The values are for one of them. Spins are opposed in half of the Rh–Rh pairs at 3.18 Å and in all at 4.49 Å. The spins form alternating (111) layers, 3.0 Å apart. DFT often gives a metal weak moments that the real one lacks, so this one's may not be real.", "This is the lowest state found from ten collinear starts. The list's distances and energies, per Rh, are from rougher runs with fewer k-points, on the structure relaxed from parallel spins. With the two compared states relaxed and with the full k-points, this state lies 1.1 meV per Rh below the state without moments."]}}